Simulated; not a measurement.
{"formula": "K3H2Cl", "space_group": "P-3m1", "property": "band gap", "method": {"name": "HSE06, without phonons or spin–orbit coupling, but for the values that name the coupling", "program": "dft"}, "values": {"band_gap_eV": 4.85, "gap_type": "indirect", "valence_top_at": "H", "conduction_bottom_at": "Γ", "least_direct_gap_eV": 4.95, "least_direct_gap_at": "M", "band_gap_with_spin_orbit_eV": 4.85}, "structure": {"cell": {"a": 4.135, "c": 10.177}, "sites": [["K", "1a", 0, 0, 0], ["K", "2d", "1/3", "2/3", 0.3109], ["H", "2d", "1/3", "2/3", 0.8445], ["Cl", "1b", 0, 0, 0.5]], "relaxed_in": "r²SCAN+rVV10", "starting_structure": "a calculated one from the Open Quantum Materials Database"}, "ground_state": {"method": "r²SCAN+rVV10", "program": "dft", "energy_above_hull_meV_per_atom": 13, "band_gap_eV": 4.17, "magnetic_order": "none"}, "notes_on_the_results": {"notes": ["Spin–orbit coupling doesn't change the gap in r²SCAN on this structure, and so is taken not to change HSE06's."], "on_the_method": {"known_error": "In our tests on ten ionic halides to which it gave 4 to 6 eV, HSE06 was 1.1 to 2.6 eV narrower than the measured band gap."}}, "run_times": {"this_property": ["HSE06 single point with band energies (6 atoms, 50 k-points, bands at 5 k-points): 9 s on 16 vCPUs (Intel Xeon).", "r²SCAN single point, 2 runs (6 atoms): 5 s (72 k-points) and 10 s (243 k-points) on 4 vCPUs (Intel Xeon).", "r²SCAN single point with band energies, 2 runs (6 atoms, 72 k-points): 11 s (bands at 26 k-points) and 14 s (bands at 58 k-points) on 4 vCPUs (Intel Xeon).", "r²SCAN+SOC single point with band energies (6 atoms, 72 k-points, with a search for the band edges over many further k-points): 8 s on 16 vCPUs (Intel Xeon).", "Together these used 7.2 vCPU-minutes.", "Of these, the runs added for a study of the band edges with spin–orbit coupling (methods run: r²SCAN, r²SCAN+SOC) used 4.8 vCPU-minutes.", "A calculation may also rest on runs that weren't added for it."]}}